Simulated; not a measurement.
{"formula": "MnRh6Ga5", "space_group": "Cmmm", "property": "relaxed structure and formation energy", "method": {"name": "r²SCAN", "program": "dft", "known_error": "On magnetic metals in our tests, it missed measured formation enthalpies by 0.08 eV per atom and volumes by 2% on average. Its competing phases and elements may have used any of our builds. Put on one zero, their energies agreed within 0.13 meV per atom in nine of ten, but about one magnetic run in fifty ended in another state."}, "notes": ["A learned potential took the relaxation's first steps, and DFT finished it. No distortion of lower symmetry was looked for, except any that an order of spins or orbitals brings, so the crystal may be unstable against one.", "The hull is built from a list of measured and predicted phases of these elements, in the same method. Most of those were relaxed by a learned potential and then loosely by DFT, which in a few left the potential's cell as it was.", "In our tests the cohesive energies of 22 transition metals missed by 0.4 eV per atom on average, and a compound carries its elements' errors in proportion.", "The states at the Fermi level are averaged over about 0.1 eV.", "A label such as Rh1 counts that element's sites, in the structure's order.", "The formation energy is relative to antiferromagnetic δ-Mn (lower in r²SCAN than its usual form), fcc Rh and α-Ga.", "Our list of phases has no other structure of this formula, so none was compared.", "r²SCAN can give a metal moments that are too large, or that the real one lacks, and can choose the wrong order."], "structure": {"cell": {"a": 4.248, "b": 12.748, "c": 6.016}, "sites": [["Mn", "2a", 0, 0, 0], ["Rh", "4l", 0, 0.5, 0.258], ["Rh", "8n", 0, 0.1697, 0.2515], ["Ga", "2d", 0, 0, 0.5], ["Ga", "4i", 0, 0.3384, 0], ["Ga", "4j", 0, 0.3336, 0.5]], "relaxed_in": "r²SCAN", "before_relaxation": {"source": "a calculated one from the Alexandria database", "space_group": "Cmmm", "cell": {"a": 4.287, "b": 12.882, "c": 6.072}, "sites": [["Mn", "2a", 0, 0, 0], ["Rh", "4l", 0, 0.5, 0.2571], ["Rh", "8n", 0, 0.1693, 0.251], ["Ga", "2d", 0, 0, 0.5], ["Ga", "4i", 0, 0.3387, 0], ["Ga", "4j", 0, 0.3336, 0.5]]}}, "values": {"formation_energy_eV_per_atom": -0.741, "energy_above_hull_meV_per_atom": 0, "cohesive_energy_eV_per_atom": 4.91, "band_gap_eV": 0.0, "states_at_fermi_level_per_eV_per_atom": 0.18, "unenhanced_sommerfeld_coefficient_mJ_per_K2_per_mol_of_atoms": 0.42, "density_g_per_cm3": 10.41, "volume_Å3_per_atom": 13.57, "magnetic_order": "ferromagnetic", "kind_of_order_is_decided_in_this_method": true, "net_moment_μB_per_formula_unit": 4.69, "dimensions_of_bonding": 3, "is_polar": false, "nearest_neighbours_Å": {"Rh–Ga": 2.57, "Mn–Rh": 2.63}, "neighbours": {"Mn": "8 Rh (4 at 2.63 and 4 at 2.64 Å) and 6 Ga (4 at 2.96 and 2 at 3.01 Å)", "Rh1": "6 Ga (4 at 2.57 and 2 at 2.58 Å), 2 Mn at 2.63 Å and 6 Rh (1 at 2.91, 4 at 3.03 and 1 at 3.10 Å)", "Rh2": "7 Ga at 2.57 to 2.63 Å, 1 Mn at 2.64 Å and 6 Rh (2 at 2.95, 1 at 2.99 and 3 at 3.03 Å)", "Ga1": "8 Rh (4 at 2.57 and 4 at 2.63 Å), 4 Ga at 3.00 Å and 2 Mn at 3.01 Å", "Ga2": "8 Rh (2 at 2.58, 4 at 2.61 and 2 at 2.63 Å), 2 Mn at 2.96 Å and 4 Ga (2 at 3.01 and 2 at 3.10 Å)", "Ga3": "8 Rh (4 at 2.57 and 4 at 2.60 Å) and 6 Ga (2 at 3.00 and 4 at 3.01 Å)"}, "lowest_mixture_of_other_formulas": [{"formula": "MnRh4Ga3", "space_group": "R-3m", "share_of_atoms": 0.667, "formation_energy_eV_per_atom": -0.741, "structure_is_by_analogy": true}, {"formula": "RhGa", "space_group": "Pm-3m", "share_of_atoms": 0.333, "formation_energy_eV_per_atom": -0.727, "structure_is_from": "the Materials Project"}], "energy_above_that_mixture_meV_per_atom": -4}, "notes_on_the_results": {"notes": ["The relaxed crystal is itself among the listed phases, one from Alexandria."]}, "run_times": {"relaxation_and_ground_state": ["The learned potential PET-OMat, first guess at the structure, which DFT may not use (12 atoms): 9 s on 4 vCPUs (AMD EPYC).", "r²SCAN single point (12 atoms, 72 k-points, spin-polarised): 15 s on 4 vCPUs (AMD EPYC).", "r²SCAN single point, 15 runs (spin-polarised): from 8 s (12 atoms, 320 k-points, light settings) to 94 s (48 atoms, 160 k-points) on 16 vCPUs (AMD EPYC), summing to 6.3 min.", "r²SCAN relaxation, 2 runs (spin-polarised): 20 s (12 atoms, 216 k-points, 5 steps) and 53 s (24 atoms, 320 k-points, 4 steps) on 16 vCPUs (AMD EPYC).", "r²SCAN single point (48 atoms, 150 k-points, spin-polarised): 18 min on 32 vCPUs (Intel Xeon).", "r²SCAN single point with band energies (12 atoms, 640 k-points, bands at 220 k-points, spin-polarised): 37 s on 16 vCPUs (AMD EPYC).", "Together these used 12 vCPU-hours."]}}